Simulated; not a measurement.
{"formula": "Hg2SeS", "space_group": "P-4m2", "property": "Bader charges", "method": {"name": "r²SCAN+rVV10, with Bader's analysis of the density", "program": "our DFT code", "known_error": "In our tests on over 100 crystals, our DFT code's and VASP's mean charges of an element differed by 0.01 e in the median, and by about 0.3 e at most, in perchlorates, where our DFT code's match a calculation with all the electrons."}, "notes": ["A Bader charge is not an oxidation state: in a salt it's usually smaller, and in an alloy it also counts how the atoms share the space.", "Our own script averages the atoms' charges, and gives any maximum of the density on a bond between two like atoms of a non-metal or metalloid to those atoms.", "Electrons between the atoms, as in an electride, count as an atom's unless the density has a maximum there.", "The values leave out spin–orbit coupling."], "caution": "The crystal's structure or ground state is in some doubt; see the notes after the results.", "values": {"mean_charges_e": {"Hg": 0.51, "Se": -0.43, "S": -0.59}, "mean_basin_volumes_Å3": {"Hg": 26.2, "Se": 30.2, "S": 26.4}}, "structure": {"cell": {"a": 4.255, "c": 6.024}, "sites": [["Hg", "2g", 0, 0.5, 0.2624], ["Se", "1a", 0, 0, 0], ["S", "1c", 0.5, 0.5, 0.5]], "relaxed_in": "r²SCAN+rVV10", "starting_structure": "a calculated one from the Materials Project"}, "ground_state": {"method": "r²SCAN+rVV10", "program": "our DFT code", "energy_above_hull_meV_per_atom": 38, "magnetic_order": "none"}, "notes_on_the_results": {"notes": ["The remaining notes are on the crystal's structure and ground state.", "The ground state's bands, in r²SCAN+rVV10, touch or overlap only slightly, and that functional can close a real gap."]}, "run_times": {"this_property": ["Our DFT code, r²SCAN+rVV10 single point with Bader charges (4 atoms, 1,936 k-points): 28 s on 4 vCPUs (AMD EPYC)."]}}